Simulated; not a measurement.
{"formula": "Ba2CaPd9", "space_group": "R-3m", "property": "electric field gradients and quadrupole couplings", "method": {"name": "r²SCAN", "program": "our DFT code", "known_error": "In our tests on 74 crystals, none a known magnet or with a U, 83 quadrupole couplings lay typically 10% from the measured ones, but small ones can be far off, and in four salts with nearly degenerate d orbitals Fe's Mössbauer splittings were mostly 1.6 to 3 times too large."}, "notes": ["The gradients are for atoms at rest. Vzz is the tensor's principal value of largest size. A coupling is the size of eQVzz/h, for the isotope's tabulated quadrupole moment Q (Stone, IAEA, INDC(NDS)-0833, 2021). A site's number counts its element's sites in the structure's order.", "The gradients are those of the magnetic state, whose order, uneven filling of the orbitals or slight distortion can give a site a gradient or an asymmetry that the structure's symmetry forbids. Where it makes a site's atoms differ, the largest is given. An NQR line leaves out the hyperfine field of that order, which would split it."], "caution": "Some of these results are doubtful; see the notes after them.", "values": {"sites": {"Ba": {"Vzz_1e21_V_per_m2": -0.85, "asymmetry": 0.0, "Vzz_axis": "along c", "isotope": "137Ba", "quadrupole_coupling_size_MHz": 4.84, "highest_NQR_line_MHz": 2.42}, "Ca": {"Vzz_1e21_V_per_m2": 3.22, "asymmetry": 0.0, "isotope": "43Ca", "quadrupole_coupling_size_MHz": 3.18, "highest_NQR_line_MHz": 0.681}, "Pd1": {"Vzz_1e21_V_per_m2": -13.3, "asymmetry": 0.0, "isotope": "105Pd", "quadrupole_coupling_size_MHz": 212, "highest_NQR_line_MHz": 63.6}, "Pd2": {"Vzz_1e21_V_per_m2": -2.39, "asymmetry": 0.0, "isotope": "105Pd", "quadrupole_coupling_size_MHz": 38.1, "highest_NQR_line_MHz": 11.4}, "Pd3": {"Vzz_1e21_V_per_m2": -7.76, "asymmetry": 0.56, "isotope": "105Pd", "quadrupole_coupling_size_MHz": 124, "highest_NQR_line_MHz": 35.2}}}, "structure": {"cell": {"a": 5.463, "c": 27.494}, "sites": [["Ba", "6c", 0, 0, 0.139], ["Ca", "3a", 0, 0, 0], ["Pd", "3b", 0, 0, 0.5], ["Pd", "6c", 0, 0, 0.3327], ["Pd", "18h", 0.1666, 0.8334, 0.2529]], "relaxed_in": "r²SCAN", "starting_structure": "a calculated one from the Alexandria database"}, "ground_state": {"method": "r²SCAN", "program": "our DFT code", "energy_above_hull_meV_per_atom": 44, "magnetic_order": "ferromagnetic", "kind_of_order_is_decided_in_this_method": false}, "notes_on_the_results": {"notes": ["The gradient at Pd1, Pd2 and Pd3 is what is left of large parts that cancel. In our repeats of gradients over 0.3 × 10²¹ V/m² that passed our other checks, our DFT code's and VASP's sizes differed by over a quarter at 3 of 36 sites of Pd and 12 of 55 of Pt.", "At Ca, Pd1, Pd2 and Pd3, a coarser mesh of k-points may change the gradient by up to a quarter, or by 0.04 × 10²¹ V/m² where it is small.", "The remaining notes are on the crystal's structure and ground state.", "The magnetic order is undecided, since the lowest states are too close to rank with confidence. DFT often gives a metal weak moments that the real one lacks, so this one's may not be real."]}, "run_times": {"this_property": ["Our DFT code, r²SCAN single point with electric field gradients, 2 runs (12 atoms, spin-polarised): 22 s (400 k-points) and 1.7 min (864 k-points) on 16 vCPUs."]}}